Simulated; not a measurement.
{"formula": "RbF", "space_group": "Fm-3m", "property": "phonon spectrum", "method": {"name": "harmonic phonons by finite displacements in r²SCAN", "program": "Our DFT code for the forces and phonopy 4.13 for the interpolation, with our own scripts for the force constants and sums", "known_error": "In our tests of r²SCAN on insulators without moments, the highest optical frequency at Γ, without any longitudinal shift, was typically 1.3% from the measured one (91 crystals) and the entropy at 298 K 1.2% (62), with nine in ten within about 6 and 4%, but one soft polar mode was 30% too low."}, "notes": ["The force constants are from frozen waves at 16 distinct wavevectors, on a superlattice that is at least 23 Å across.", "The LO–TO splitting is from Born charges and ε∞ found by perturbation theory in our DFT code with r²SCAN.", "The optical frequencies at Γ are without the shift of the longitudinal modes.", "The sums over the modes are given whether or not the crystal survives to each temperature, and leave out anharmonicity and thermal expansion.", "An instability between the calculated wavevectors could be missed, as could a weak one to a uniform strain.", "The Debye temperature is that of a Debye spectrum with the same mean frequency, and can lie far from the usual one, which rests on the sound waves.", "The dispersion's lines are in the reciprocal axes of the conventional cell, and run from Γ up to the wave that doubles the primitive cell. A point with * is interpolated, which is least sure for the lowest branches, and can make a real mode imaginary. At ζ = 0 the longitudinal modes have their shift for that direction.", "The remaining notes are on the crystal's structure and ground state.", "The gap of a halide in r²SCAN is typically 25 to 35% too narrow, by our tests."], "structure": {"cell": {"a": 5.635}, "sites": [["Rb", "4a", 0, 0, 0], ["F", "4b", 0.5, 0.5, 0.5]], "relaxed_in": "r²SCAN", "starting_structure": "a measured one from the Crystallography Open Database"}, "values": {"has_imaginary_modes": false, "highest_frequency_cm-1": 273, "optical_frequencies_at_gamma_cm-1": [158, 158, 158], "highest_longitudinal_frequency_at_gamma_cm-1": 273, "frequencies_at_zone_boundary_cm-1": {"X": [55, 55, 104, 163, 163, 176], "L": [73, 73, 123, 164, 164, 244]}, "dispersion_cm-1": {"(ζ, 0, 0)": {"ζ = 0": [0, 0, 0, 158, 158, 273], "ζ = 1/4*": [22, 22, 57, 159, 159, 262], "ζ = 1/2*": [40, 40, 98, 161, 161, 229], "ζ = 3/4*": [51, 51, 111, 163, 163, 192], "ζ = 1": [55, 55, 104, 163, 163, 176]}, "(ζ, ζ, 0)": {"ζ = 0": [0, 0, 0, 158, 158, 273], "ζ = 1/4*": [33, 49, 69, 159, 161, 261], "ζ = 1/2*": [67, 73, 107, 163, 166, 229], "ζ = 3/4*": [67, 92, 94, 163, 173, 188], "ζ = 1": [55, 55, 104, 163, 163, 176]}, "(ζ, ζ, ζ)": {"ζ = 0": [0, 0, 0, 158, 158, 273], "ζ = 1/8*": [28, 28, 42, 158, 158, 270], "ζ = 1/4*": [52, 52, 81, 161, 161, 261], "ζ = 3/8*": [67, 67, 111, 163, 163, 250], "ζ = 1/2": [73, 73, 123, 164, 164, 244]}}, "density_of_states": {"bin_width_cm-1": 20, "percent_of_modes": [0, 2, 8, 20, 9, 11, 0, 2, 32, 4, 4, 4, 3, 1]}, "mean_frequency_cm-1": 130, "mean_frequency_by_element_cm-1": {"Rb": 86, "F": 175}, "debye_temperature_of_the_mean_frequency_K": 250, "widest_gap_cm-1": 34, "branch_groups": [{"branches": 3, "range_cm-1": [0, 123], "kinetic_energy_percent": {"Rb": 93}}, {"branches": 3, "range_cm-1": [157, 273], "kinetic_energy_percent": {"F": 93}}], "zero_point_energy_meV_per_atom": 24.2, "vibrational_free_energy_meV_per_atom": {"50 K": 23, "100 K": 18, "200 K": -7, "298 K": -43, "600 K": -198, "1000 K": -463}, "vibrational_entropy_J_per_K_mol_atoms": {"50 K": 5.9, "100 K": 16.0, "200 K": 30.6, "298 K": 39.9, "600 K": 57.0, "1000 K": 69.7}, "isochoric_heat_capacity_J_per_K_mol_atoms": {"50 K": 10.3, "100 K": 18.4, "200 K": 22.9, "298 K": 24.0, "600 K": 24.7, "1000 K": 24.9}, "isochoric_specific_heat_at_298_K_J_per_g_K": 0.459, "mean_on_site_force_constant_N_per_m": {"Rb": 43, "F": 36}, "rms_displacement_along_one_axis_at_298_K_Å": {"Rb": 0.137, "F": 0.147}, "rms_displacement_along_one_axis_at_0_K_Å": {"Rb": 0.052, "F": 0.075}}, "measured": ["The measured highest infrared-active phonon that isn't an LO mode is 156 cm⁻¹, by far-infrared transmission, on a film (Fuller, thesis, 1965).", "A measured frequency includes anharmonicity, which a harmonic one leaves out, and a mode that the measurement doesn't see can lie higher.", "Measured: Debye temperature 221 K (rocksalt, calorimetric, low-temperature limit).", "Measured: Debye temperature 212 K (NaCl structure, 298 K, from elastic constants, from room-temperature elastic constants).", "Measured: Debye temperature 216 K (NaCl structure, 298 K, from Debye-Waller factors, X-ray/neutron diffraction or Mossbauer).", "Measured: heat capacity 50.5 J/(mol K) (298 K).", "Measured: heat capacity 50.51 J/(mol K), or 25.25 J/(K·mol of atoms) (298.15 K).", "Measured: heat capacity 50.5 J/(mol K) (B1, 298.15 K).", "Measured: standard entropy 72.8 J/(mol K), or 36.4 J/(K·mol of atoms) (298.15 K).", "Measured: standard entropy 72.8 J/(mol K) (298.15 K).", "Measured: standard entropy 75.3 J/(mol K), or 37.6 J/(K·mol of atoms) (rock-salt, 298 K).", "Measured: zone-centre LO phonon 286 cm⁻¹ (NaCl structure, 80 K, inelastic neutron scattering).", "Measured: zone-centre LO phonon 286 cm⁻¹ (infrared reflectivity oscillator fit)."], "ground_state": {"method": "r²SCAN", "program": "our DFT code", "energy_above_hull_meV_per_atom": 0, "magnetic_order": "none"}, "repeats": [{"of": "harmonic phonons", "report": ["VASP repeated the harmonic phonons with r²SCAN, on our DFT code's structure, at all its wavevectors. The Born charges and ε∞ are our DFT code's.", "Stability of the harmonic phonons in r²SCAN: no mode is imaginary at the wavevectors that were calculated, and the interpolation finds none between them, though it can miss a weak instability to a uniform strain.", "At Γ the optical modes are at 158 (×3) cm⁻¹. That is without the field of a longitudinal wave, with which the highest is 273 cm⁻¹. No mode elsewhere is higher.", "On the zone's boundary, where a wave doubles the cell, the lowest mode at each point is 52 cm⁻¹ at X and 73 cm⁻¹ at L. The softest has 82% of its kinetic energy on Rb and 18% on F, and moves the atoms mostly across the wavevector.", "Branches, with each element's share of their kinetic energy: 3 from 0 to 123 cm⁻¹ (93% Rb); 3 from 157 to 273 cm⁻¹ (93% F). The gap between them is 34 cm⁻¹ wide, and the frequency of its upper edge is 1.27 times that of its lower edge.", "The mean frequency is 130 cm⁻¹. By element it is 86 for Rb and 174 for F. At 298 K the root-mean-square displacement along one axis is 0.138 Å for Rb and 0.149 Å for F.", "The zero-point energy is 24.2 meV per atom, and the vibrational free energy, with it, is −44 meV per atom at 298 K, −199 at 600 K and −464 at 1000 K. At 298 K the entropy is 40.0 and the heat capacity at constant volume 24.0 J/(K·mol of atoms), which is 96% of 3R. These leave out anharmonicity and thermal expansion.", "For this check both codes moved the atoms by about 0.025 Å, and not the first run's 0.003, so our test by energy that the electrons kept their state is looser. VASP's energy at rest isn't tested, since the codes' energies can't be compared.", "VASP repeated the forces on our DFT code's structure."], "run_times": {"this_calculation": ["Our DFT code, r²SCAN single point, 27 runs: from 5 s (2 atoms, 6×6×6 k-mesh) to 14 s (12 atoms, 36 k-points) on 4 vCPUs (Intel Xeon), summing to 4.9 min.", "phonopy, phonon spectrum and thermal properties from given force constants (2 atoms): 2 s on 4 vCPUs (Intel Xeon)."]}}], "notes_on_the_results": {"notes": ["The zone's boundary is listed only where a wave doubles the cell. The softest mode there has 84% of its kinetic energy on Rb and 16% on F, and moves the atoms mostly across the wavevector."]}, "run_times": {"this_property": ["Our DFT code, r²SCAN single point, 28 runs: from 4 s (2 atoms, 6×6×6 k-mesh) to 16 s (12 atoms, 36 k-points) on 4 vCPUs (AMD EPYC), summing to 5.2 min.", "Our DFT code, r²SCAN DFPT permittivity and Born charges with their ground state (2 atoms, 6×6×6 k-mesh, further k-points of its own for the field's response): 7 s on 4 vCPUs (AMD EPYC).", "phonopy, phonon spectrum and thermal properties from given force constants (2 atoms): 2 s on 4 vCPUs (Intel Xeon).", "phonopy, phonon density of states from given force constants (2 atoms): 8 s on 4 vCPUs (Intel Xeon).", "phonopy, phonon dispersion from given force constants (2 atoms): 2 s on 4 vCPUs (Intel Xeon).", "Together these used 22 vCPU-minutes."]}}